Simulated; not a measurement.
{"formula": "HfGeBr6", "space_group": "C2/m", "property": "Bader charges", "method": {"name": "r²SCAN+rVV10, with Bader's analysis of the density", "program": "our DFT code", "known_error": "In our tests on over 100 crystals, our DFT code's and VASP's mean charges of an element differed by 0.01 e in the median, and by about 0.3 e at most, in perchlorates, where our DFT code's match a calculation with all the electrons."}, "notes": ["A Bader charge is not an oxidation state: in a salt it's usually smaller, and in an alloy it also counts how the atoms share the space.", "Our own script averages the atoms' charges, and gives any maximum of the density on a bond between two like atoms of a non-metal or metalloid to those atoms.", "The values leave out spin–orbit coupling.", "The remaining notes are on the crystal's structure and ground state.", "The gap of a halide in r²SCAN+rVV10 is typically 25 to 35% too narrow, by our tests."], "structure": {"cell": {"a": 6.68, "b": 11.508, "c": 6.654, "beta": 108.04}, "sites": [["Hf", "2a", 0, 0, 0], ["Ge", "2d", 0, 0.5, 0.5], ["Br", "4i", 0.2443, 0, 0.7636], ["Br", "8j", 0.2342, 0.1602, 0.2403]], "relaxed_in": "r²SCAN+rVV10", "starting_structure": "a calculated one from the Alexandria database"}, "values": {"mean_charges_e": {"Hf": 2.3, "Ge": 1.06, "Br": -0.56}, "mean_basin_volumes_Å3": {"Hf": 12.6, "Ge": 17.1, "Br": 35.5}}, "ground_state": {"method": "r²SCAN+rVV10", "program": "our DFT code", "energy_above_hull_meV_per_atom": 52, "magnetic_order": "none"}, "notes_on_the_results": {"notes": ["The remaining notes are on the crystal's structure and ground state.", "The crystal lies 52 meV per atom above another structure of this formula, one from our own calculations in space group R3."]}, "run_times": {"this_property": ["Our DFT code, r²SCAN+rVV10 single point with Bader charges (8 atoms, 180 k-points): 36 s on 4 vCPUs (Intel Xeon)."]}}